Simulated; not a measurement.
{"material": "amorphous Si₆₉La₃₁ oxide", "family": "silicate, aluminate and oxynitride glasses", "design": {"Al": 0, "Mg": 0, "Sr": 0, "La": 31, "Y": 0, "Sc": 0, "Ta": 0, "Ti": 0, "nitrogen": 0}, "nominal_atomic_percent": {"Si": 24.25, "La": 10.9, "O": 64.85}, "method": "A learned potential (a NEP fitted to r²SCAN) cooled 16 melts of about 400 atoms from 3890 K at 7 K/ps in LAMMPS. Anions were kept from pairing in the melts, and any percentage of N in the name is of the anions. The densities and neighbours are the potential's, at 300 K, over the 16 that stayed amorphous. The mean coordination counts the anions around a cation, which lie within 3.2 Å of La and 2.1 Å of Si. The neighbours are counted in the same way. The rest are means over small cells, which the potential quenched faster. r²SCAN in the DFT code relaxed the atoms without spin, in a cell whose volume the potential had set, and HSE06 was run on the result. A gap lies between a cell's highest filled and lowest empty levels at Γ, so tail and defect states count. The formation energy is from the elements' crystals and O₂ and N₂ molecules, with no correction. The quench is many orders of magnitude faster than any real melt's, and the glass has no hydrogen or pores, so a deposited film may be denser or lighter. This composition may crystallise or unmix when it is really melted.", "check_against_measurements": {"summary": "This method's density was compared with 56 measurements on bulk silicate, aluminate and oxynitride glasses, of which 23 were new after the potential's last refit. It was 4% low on average and 11% low at worst, in the only glass with Ta, and a change between two glasses was off by 3.7% (root mean square). Only one glass had Ti, and every one with nitrogen also had Mg, Sr, Sc, Y or La. The number density is the same quantity over the known mean mass, so it has the same errors. No deposited film was compared, and nor was any gap, formation energy or coordination number.", "properties": {"density": {"bar": "met", "least_change_taken_as_resolved": "8%"}, "number density": {"bar": "met", "least_change_taken_as_resolved": "8%"}}}, "density_g_per_cm3": {"mean": 3.558, "standard_error": 0.012}, "atoms_per_nm3": {"mean": 66.291, "standard_error": 0.239}, "mean_coordination": {"mean": 4.88, "standard_error": 0.013}, "formation_energy_ev_per_atom": {"mean": -3.168, "standard_error": 0.011}, "r2scan_gap_ev": {"mean": 4.553, "standard_error": 0.088}, "hse06_gap_ev": {"mean": 5.927, "standard_error": 0.043}, "each_glass_density_g_per_cm3": [3.506, 3.504, 3.552, 3.631, 3.531, 3.519, 3.581, 3.517, 3.623, 3.584, 3.592, 3.613, 3.567, 3.458, 3.603, 3.542], "neighbours": {"La": {"O": {"number": 6.838, "distance_angstrom": 2.561}}, "Si": {"O": {"number": 4.001, "distance_angstrom": 1.632}}}, "small_cells": {"asked": 6, "relaxed": 6, "with_hse06": 6, "whose_relaxation_ended_early": 0, "with_crystalline_order": 0}, "run_times": ["a learned potential's quench at 7 K/ps in LAMMPS, 4 melts to a run, 4 runs (401 atoms): 2,485 to 4,068 s each on 4 vCPUs (AMD EPYC, Intel Xeon).", "a learned potential's quench of 6 small cells in LAMMPS (77 atoms): 223 s on 4 vCPUs (AMD EPYC).", "r²SCAN relaxation, 6 runs (77 to 82 atoms): 29 to 122 s each on 16 vCPUs (AMD EPYC, Intel Xeon).", "r²SCAN single point, 6 runs (77 to 82 atoms): 6 to 24 s each on 16 vCPUs (AMD EPYC, Intel Xeon).", "HSE06 single point, 6 runs (77 to 82 atoms): 16 to 36 s each on 16 vCPUs (AMD EPYC, Intel Xeon)."]}